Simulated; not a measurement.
{"formula": "SbPO4", "space_group": "Cmcm", "property": "effective masses", "method": {"name": "r²SCAN without spin–orbit coupling or phonons, as the bare bands' conductivity masses, averaged over each edge's carriers at 300 K", "program": "The DFT code and BoltzTraP2 26.3.1", "known_error": "In our tests against HSE06 with spin–orbit coupling, r²SCAN's mean masses were 8% off for the electrons of 12 semiconductors and 13% off for the holes of nine, which were mostly too light."}, "notes": ["A carrier's mass is the harmonic mean over directions.", "The distance to the next band is the least at one k-point, among the states within 0.1 eV of the edge.", "Spin–orbit coupling on its heavy atoms can change the masses markedly.", "Coordinates of k are in the reciprocal axes of the conventional cell.", "The remaining notes are on the crystal's structure and ground state.", "The gap in r²SCAN is typically 20 to 30% too narrow, by our tests."], "values": {"electron_mass_mₑ": 0.96, "electron_masses_by_direction_mₑ": {"along c": 0.45, "along a": 1.4, "along b": 5.5}, "electron_density_of_states_mass_mₑ": 2.9, "effective_density_of_conduction_states_at_300_K_per_cm3": 1.2e+20, "conduction_bottom_at": "near k = (1, 0, 0.39)", "distance_to_the_next_conduction_band_eV": 0.0, "hole_mass_mₑ": 0.73, "hole_masses_by_direction_mₑ": {"along a": 0.38, "along c": 0.78, "along b": 4.5}, "hole_density_of_states_mass_mₑ": 4.5, "effective_density_of_valence_states_at_300_K_per_cm3": 2.4e+20, "valence_top_at": "near k = (0.5, 0.5, 0.45)", "distance_to_the_next_valence_band_eV": 0.0}, "structure": {"cell": {"a": 6.841, "b": 6.597, "c": 7.376}, "sites": [["Sb", "4c", 0, 0.1032, 0.25], ["P", "4c", 0, 0.674, 0.25], ["O", "8f", 0, 0.1675, 0.5904], ["O", "8g", 0.1803, 0.5397, 0.25]], "relaxed_in": "r²SCAN", "starting_structure": "a calculated one from the Alexandria database"}, "ground_state": {"method": "r²SCAN", "program": "dft", "energy_above_hull_meV_per_atom": 56, "magnetic_order": "none"}, "notes_on_the_results": {"notes": ["The remaining notes are on the crystal's structure and ground state.", "The crystal lies 56 meV per atom above another structure of this formula, one from the Materials Project in space group P2_1/m, whose strongest bonds, judged by their lengths, form layers."]}, "run_times": {"this_property": ["r²SCAN single point with band energies, 2 runs (12 atoms, 75 k-points): 8 s (bands at 2 k-points) and 22 s (bands at 64 k-points) on 4 vCPUs (Intel Xeon).", "r²SCAN single point with band energies, 5 runs (12 atoms, 75 k-points): from 8 s (bands at 251 k-points) to 11 s (bands at 320 k-points) on 16 vCPUs (Intel Xeon), summing to 51 s.", "BoltzTraP2, band interpolation and Boltzmann transport (12 atoms, 4 bands, 799 irreducible k-points): 27 s on 4 vCPUs (AMD EPYC).", "Together these used 17 vCPU-minutes."]}}